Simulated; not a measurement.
{"material": "amorphous Ta₀.₈Nb₀.₂O₂.₅ on GaN", "family": "amorphous insulators on GaN and silicon carbide", "design": {"channel": "GaN", "host": "Ta", "guest": "Nb", "share": 0.2, "nitrogen": 0}, "what": "one cell of amorphous Ta₀.₈Nb₀.₂O₂.₅", "formula": "Nb6Ta24O75", "method": "Quenched from the melt with the learned potential PET-MAD, which also gave the vibrations, and relaxed with its cell in r²SCAN (our DFT code). The gap with vibrations is from one snapshot, so its difference from the gap at rest is noisy. A gap is at Γ. It passes over one filled level for every 20 anions, and up to as many empty ones that are spread over fewer than ten atoms. The optical permittivity is from r²SCAN in VASP.", "check_against_measurements": {"summary": "Barriers for holes were compared with 18 photoemission values from three groups, mostly of simple oxides on GaN. A change of insulator within one group's values was 0.63 eV off, against 1.03 eV for predicting no change, but among the metal oxides alone it was hardly better than predicting no change. Barriers for electrons failed the same check (1.6 eV off, no better than no change), and oxynitrides, the interface's own dipole and the other properties are unchecked.", "properties": {"barrier for holes": {"bar": "missed, with an error in a change of 0.63 eV, where 0.5 was allowed and predicting no change gives 1.03", "least_change_taken_as_resolved": "0.65 eV"}}, "failed": {"barrier for electrons": "an error in a change of 1.63 eV, against a bar of 0.50 and 1.60 for predicting no change"}}, "known_limit": "Against 12 measured cases on GaN and SiC, ten of this method's conduction edges were within about 0.8 eV, as often high as low. MgO's was about 3 eV too low, and that of an oxide of Al and Ti 1.5 eV too high. So a change in the barrier for electrons between insulators was no better than predicting none.", "caveats": ["By our own rule, a cell is partly crystallised if its cations' strongest Bragg peak is over half a perfect crystal's. Glassy ones have 0.15 to 0.4 of it, and some lie between.", "The hybrid's gaps of these glasses can miss those of real films by about 2 eV either way. Silica's is 9.9 eV against a measured 8.9 (Afanas'ev and Stesmans, 2000), and MgO's barriers on GaN are 2.3 eV for holes and 0.1 for electrons, against a measured 1.2 and 2.8 (Supardan and colleagues, 2019)."], "quench_ps": 13.8, "partly_crystallised": false, "density_g_cm3": 5.602, "optical_permittivity_zz": 3.557, "gap_ev": {"r2scan": 3.862, "hse06": 4.919, "dielectric_dependent_pbe0": 5.821, "dielectric_dependent_pbe0_with_vibrations": 5.718}, "cations": {"Nb": {"anions_around": 5.333, "median_bond_angstrom": 1.965}, "Ta": {"anions_around": 5.417, "median_bond_angstrom": 1.949}}, "largest_force_left_ev_angstrom": 0.027, "structure_from_learned_potential": {"lattice_angstrom": [[12.148, 0.0, 0.0], [0.0, 12.148, 0.0], [0.0, 0.0, 12.148]], "sites_fractional": [["O", 0.0678, 0.7894, 0.9172], ["Nb", 0.4401, 0.2003, 0.8759], ["Ta", 0.2627, 0.4175, 0.1799], ["O", 0.649, 0.966, 0.9589], ["Ta", 0.1159, 0.8885, 0.0262], ["Ta", 0.2077, 0.1518, 0.509], ["O", 0.2908, 0.8121, 0.567], ["O", 0.7841, 0.7416, 0.6281], ["O", 0.6805, 0.3856, 0.427], ["O", 0.7918, 0.4908, 0.6075], ["O", 0.8811, 0.6331, 0.1932], ["O", 0.3051, 0.125, 0.8591], ["O", 0.7308, 0.9897, 0.2531], ["Ta", 0.5901, 0.9119, 0.3326], ["O", 0.1407, 0.8834, 0.3817], ["O", 0.6795, 0.5643, 0.2507], ["Nb", 0.1542, 0.1097, 0.818], ["Ta", 0.7732, 0.6772, 0.302], ["Nb", 0.3833, 0.6529, 0.9157], ["Ta", 0.5795, 0.1586, 0.6481], ["O", 0.8858, 0.1777, 0.5505], ["O", 0.4474, 0.8703, 0.3773], ["O", 0.1642, 0.7127, 0.7339], ["O", 0.3188, 0.2336, 0.4342], ["O", 0.014, 0.8965, 0.1426], ["Ta", 0.0856, 0.639, 0.8504], ["Ta", 0.5307, 0.8951, 0.8557], ["O", 0.1989, 0.7705, 0.0903], ["O", 0.4504, 0.5526, 0.8211], ["O", 0.9598, 0.2166, 0.2396], ["O", 0.5638, 0.4819, 0.6354], ["O", 0.3797, 0.8437, 0.156], ["O", 0.3384, 0.3498, 0.846], ["O", 0.6879, 0.2583, 0.5973], ["O", 0.2128, 0.173, 0.6564], ["Ta", 0.6754, 0.0305, 0.095], ["O", 0.6454, 0.8667, 0.7444], ["Ta", 0.0153, 0.8508, 0.2978], ["Ta", 0.4323, 0.1449, 0.3674], ["O", 0.8867, 0.79, 0.3524], ["O", 0.4688, 0.6659, 0.232], ["O", 0.483, 0.1463, 0.537], ["O", 0.5299, 0.0917, 0.7988], ["Ta", 0.0304, 0.5907, 0.1628], ["Ta", 0.2942, 0.8647, 0.4255], ["O", 0.4929, 0.2457, 0.272], ["O", 0.2397, 0.5682, 0.8877], ["O", 0.875, 0.9352, 0.6108], ["O", 0.4205, 0.886, 0.7409], ["Ta", 0.1904, 0.4001, 0.8912], ["O", 0.9081, 0.3602, 0.4216], ["O", 0.7697, 0.1816, 0.3532], ["O", 0.6786, 0.0414, 0.6271], ["O", 0.5166, 0.7512, 0.9055], ["O", 0.5331, 0.3028, 0.9527], ["Ta", 0.8815, 0.6201, 0.6288], ["O", 0.0758, 0.475, 0.8221], ["Ta", 0.029, 0.3211, 0.3237], ["Ta", 0.9628, 0.06, 0.6068], ["O", 0.7464, 0.6256, 0.4482], ["O", 0.4372, 0.1396, 0.0339], ["O", 0.9527, 0.0032, 0.3267], ["Ta", 0.6581, 0.5077, 0.5155], ["O", 0.2348, 0.9848, 0.0798], ["O", 0.5495, 0.9644, 0.1689], ["O", 0.0952, 0.2426, 0.4446], ["O", 0.0118, 0.4532, 0.2368], ["O", 0.5593, 0.4241, 0.1513], ["O", 0.2017, 0.5682, 0.1844], ["O", 0.5666, 0.0578, 0.3744], ["Nb", 0.4368, 0.431, 0.7206], ["O", 0.0058, 0.1032, 0.743], ["Ta", 0.8562, 0.0902, 0.2525], ["O", 0.4954, 0.2772, 0.7305], ["O", 0.9529, 0.6364, 0.7684], ["O", 0.6572, 0.8733, 0.4743], ["O", 0.3, 0.0248, 0.4554], ["O", 0.5362, 0.5527, 0.4247], ["O", 0.4288, 0.9468, 0.9612], ["O", 0.1805, 0.3256, 0.2675], ["O", 0.367, 0.0662, 0.2502], ["O", 0.3286, 0.4491, 0.6329], ["O", 0.3008, 0.7766, 0.8748], ["Ta", 0.2694, 0.834, 0.7262], ["Nb", 0.5242, 0.5346, 0.2702], ["Nb", 0.7223, 0.8857, 0.6143], ["O", 0.1297, 0.2558, 0.8652], ["O", 0.2837, 0.7359, 0.3328], ["O", 0.1908, 0.959, 0.7389], ["O", 0.3618, 0.3279, 0.101], ["O", 0.0875, 0.038, 0.5255], ["O", 0.6393, 0.1765, 0.108], ["O", 0.3775, 0.4646, 0.2726], ["Ta", 0.7874, 0.2751, 0.4709], ["Ta", 0.5141, 0.2862, 0.1101], ["O", 0.0367, 0.6004, 0.0113], ["O", 0.8343, 0.0688, 0.1001], ["Ta", 0.385, 0.9949, 0.1048], ["O", 0.3767, 0.6126, 0.0604], ["Ta", 0.3132, 0.7081, 0.1825], ["O", 0.1723, 0.4053, 0.0411], ["O", 0.068, 0.7123, 0.2536], ["O", 0.0987, 0.0192, 0.929], ["O", 0.9818, 0.6301, 0.5274], ["O", 0.6709, 0.7857, 0.2685]]}, "structure_after_r2scan": {"lattice_angstrom": [[12.528, -0.235, 0.177], [-0.235, 12.161, 0.071], [0.177, 0.071, 11.876]], "sites_fractional": [["O", 0.0711, 0.7898, 0.9127], ["Nb", 0.4482, 0.1497, 0.9017], ["Ta", 0.2569, 0.4276, 0.1703], ["O", 0.6469, 0.9612, 0.9678], ["Ta", 0.1353, 0.8729, 0.0277], ["Ta", 0.1966, 0.1514, 0.5071], ["O", 0.2962, 0.8188, 0.5527], ["O", 0.7963, 0.7568, 0.6225], ["O", 0.6936, 0.3733, 0.4385], ["O", 0.7952, 0.4916, 0.6019], ["O", 0.8828, 0.6394, 0.1914], ["O", 0.3123, 0.1464, 0.8533], ["O", 0.7204, 0.0103, 0.2714], ["Ta", 0.5894, 0.9037, 0.3386], ["O", 0.1496, 0.8919, 0.3722], ["O", 0.6768, 0.5812, 0.2367], ["Nb", 0.1599, 0.1116, 0.8196], ["Ta", 0.7783, 0.6897, 0.2983], ["Nb", 0.3698, 0.6525, 0.8971], ["Ta", 0.5766, 0.1613, 0.6523], ["O", 0.9061, 0.2157, 0.6005], ["O", 0.4549, 0.8437, 0.3819], ["O", 0.1645, 0.7262, 0.7225], ["O", 0.3081, 0.2263, 0.4214], ["O", 0.0281, 0.8866, 0.1393], ["Ta", 0.0822, 0.6464, 0.838], ["Ta", 0.534, 0.8956, 0.852], ["O", 0.2077, 0.7561, 0.0879], ["O", 0.4268, 0.5682, 0.7848], ["O", 0.9546, 0.2232, 0.2397], ["O", 0.5746, 0.4746, 0.6421], ["O", 0.3905, 0.8204, 0.119], ["O", 0.3105, 0.386, 0.8183], ["O", 0.6962, 0.2541, 0.6235], ["O", 0.1966, 0.1859, 0.6547], ["Ta", 0.6757, 0.0324, 0.1018], ["O", 0.6517, 0.8622, 0.7521], ["Ta", 0.0233, 0.8502, 0.2984], ["Ta", 0.4218, 0.1242, 0.3927], ["O", 0.8894, 0.7936, 0.3543], ["O", 0.482, 0.6795, 0.2213], ["O", 0.4822, 0.1727, 0.5362], ["O", 0.5468, 0.0763, 0.7984], ["Ta", 0.0271, 0.5938, 0.1589], ["Ta", 0.3018, 0.8731, 0.406], ["O", 0.4795, 0.2089, 0.2731], ["O", 0.2229, 0.5805, 0.8821], ["O", 0.8555, 0.971, 0.6082], ["O", 0.4292, 0.888, 0.735], ["Ta", 0.1752, 0.4065, 0.8783], ["O", 0.9195, 0.3719, 0.4309], ["O", 0.8, 0.173, 0.399], ["O", 0.6493, 0.0332, 0.6116], ["O", 0.501, 0.7573, 0.9082], ["O", 0.509, 0.2828, 0.9585], ["Ta", 0.8792, 0.6288, 0.6182], ["O", 0.0701, 0.4805, 0.8048], ["Ta", 0.0256, 0.3269, 0.3243], ["Ta", 0.9625, 0.0779, 0.6214], ["O", 0.744, 0.6269, 0.4441], ["O", 0.4177, 0.1325, 0.0708], ["O", 0.9534, 0.0003, 0.3123], ["Ta", 0.6616, 0.5005, 0.515], ["O", 0.2446, 0.9715, 0.0961], ["O", 0.5493, 0.9608, 0.1794], ["O", 0.0891, 0.2372, 0.4373], ["O", 0.004, 0.4543, 0.2264], ["O", 0.5518, 0.4118, 0.1716], ["O", 0.1901, 0.5731, 0.1776], ["O", 0.5494, 0.0382, 0.398], ["Nb", 0.4351, 0.4153, 0.7126], ["O", 0.0137, 0.0776, 0.7627], ["Ta", 0.8561, 0.0929, 0.2626], ["O", 0.4871, 0.2631, 0.7449], ["O", 0.9522, 0.6425, 0.7562], ["O", 0.6588, 0.8575, 0.4752], ["O", 0.2985, 0.028, 0.4813], ["O", 0.5431, 0.5347, 0.4175], ["O", 0.4377, 0.9803, 0.9531], ["O", 0.1757, 0.3502, 0.2766], ["O", 0.3595, 0.0044, 0.2851], ["O", 0.3667, 0.4105, 0.5918], ["O", 0.2975, 0.7854, 0.867], ["Ta", 0.2774, 0.8438, 0.7148], ["Nb", 0.5319, 0.545, 0.261], ["Nb", 0.7198, 0.8909, 0.6124], ["O", 0.1249, 0.2537, 0.8675], ["O", 0.2827, 0.7411, 0.3194], ["O", 0.213, 0.973, 0.7317], ["O", 0.3594, 0.329, 0.1225], ["O", 0.0737, 0.0407, 0.5259], ["O", 0.6284, 0.1723, 0.0982], ["O", 0.3636, 0.518, 0.2462], ["Ta", 0.8056, 0.2846, 0.5013], ["Ta", 0.5003, 0.2749, 0.1229], ["O", 0.0307, 0.5986, 0.0035], ["O", 0.8292, 0.0748, 0.107], ["Ta", 0.3889, 0.973, 0.1208], ["O", 0.3723, 0.5939, 0.0408], ["Ta", 0.3241, 0.6817, 0.1801], ["O", 0.1756, 0.4074, 0.0359], ["O", 0.0649, 0.71, 0.2613], ["O", 0.13, 0.0155, 0.9358], ["O", 0.9785, 0.6408, 0.5139], ["O", 0.6865, 0.799, 0.2587]]}, "run_times": ["r²SCAN and HSE06 on the channel's crystal in our DFT code (4 atoms): 11 s on 16 vCPUs (Intel Xeon).", "melt, quench and vibrations of the glass with PET-MAD, 6 runs (105 atoms): 1,730 to 3,274 s each on 4 vCPUs (AMD EPYC).", "r²SCAN relaxation of the glass in our DFT code, 6 runs (105 atoms): 394 to 1,027 s each on 16 vCPUs (Intel Xeon).", "levels of the glass in our DFT code, once with HSE06 and twice with dielectric-dependent PBE0, 6 runs (105 atoms): 296 to 383 s each on 16 vCPUs (AMD EPYC).", "melt and quench of the insulator on the channel with PET-MAD, 10 runs (282 atoms): 1,090 to 1,834 s each on 16 vCPUs (AMD EPYC, Intel Xeon).", "r²SCAN relaxation of the stack in our DFT code, 10 runs (372 atoms): 410 to 1,244 s each on 16 vCPUs (AMD EPYC, Intel Xeon)."]}